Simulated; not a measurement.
{"formula": "Ni2Au2Zn3", "space_group": "C2/m", "property": "relaxed structure and formation energy", "method": {"name": "r²SCAN", "program": "our DFT code", "known_error": "On alloys and other crystals with few anions or none in our tests, it missed measured formation enthalpies by 0.05 eV per atom and volumes by 1.5% on average. Its competing phases and elements may have used any of our builds. Put on one zero, their energies agreed within 0.13 meV per atom in nine of ten, but about one magnetic run in fifty ended in another state."}, "notes": ["A learned potential took the relaxation's first steps, and DFT finished it. No distortion of lower symmetry was looked for, except any that an order of spins or orbitals brings, so the crystal may be unstable against one.", "The values with spin–orbit coupling rest on a further run, with no atom moved. All the others leave it out. In our tests on six compounds, our DFT code and VASP differed by 0.01 eV per atom on average in the coupling's effect on the formation energy.", "The hull is built from a list of measured and predicted phases of these elements, in the same method. Most of those were relaxed by a learned potential and then loosely by DFT, which in a few left the potential's cell as it was.", "In our tests the cohesive energies of 22 transition metals missed by 0.4 eV per atom on average, and a compound carries its elements' errors in proportion.", "The states at the Fermi level are averaged over about 0.1 eV.", "A label such as Zn1 counts that element's sites, in the structure's order.", "The formation energy is relative to ferromagnetic fcc Ni, fcc Au and hcp Zn.", "Our list of phases has no other structure of this formula, so none was compared."], "values": {"formation_energy_eV_per_atom": -0.153, "energy_above_hull_meV_per_atom": 68, "cohesive_energy_eV_per_atom": 3.09, "band_gap_eV": 0.0, "states_at_fermi_level_per_eV_per_atom": 0.45, "unenhanced_sommerfeld_coefficient_mJ_per_K2_per_mol_of_atoms": 1.05, "density_g_per_cm3": 12.21, "volume_Å3_per_atom": 13.74, "magnetic_order": "none", "formation_energy_with_spin_orbit_eV_per_atom": -0.165, "band_gap_with_spin_orbit_eV": 0.0, "states_at_fermi_level_with_spin_orbit_per_eV_per_atom": 0.45, "dimensions_of_bonding": 3, "is_polar": false, "nearest_neighbours_Å": {"Zn–Zn": 2.45, "Ni–Ni": 2.53, "Ni–Zn": 2.58, "Au–Zn": 2.63}, "neighbours": {"Ni": "3 Ni (1 at 2.53 and 2 at 2.81 Å), 6 Zn (3 at 2.58, 2 at 2.62 and 1 at 2.63 Å) and 3 Au (2 at 2.65 and 1 at 2.70 Å) [cuboctahedron]", "Au": "7 Zn at 2.63 to 2.97 Å, 3 Ni (2 at 2.65 and 1 at 2.70 Å) and 2 Au at 2.92 Å [cuboctahedron]", "Zn1": "2 Ni at 2.63 Å, 6 Au (4 at 2.67 and 2 at 2.72 Å) and 4 Zn at 2.88 Å [cuboctahedron]", "Zn2": "3 Zn (1 at 2.45 and 2 at 2.88 Å), 5 Ni (3 at 2.58 and 2 at 2.62 Å) and 4 Au (2 at 2.63, 1 at 2.72 and 1 at 2.97 Å) [cuboctahedron]"}, "lowest_mixture_of_other_formulas": [{"formula": "NiZn", "space_group": "P4/mmm", "share_of_atoms": 0.571, "formation_energy_eV_per_atom": -0.254, "structure_is_from": "the Materials Project"}, {"formula": "Au5Zn3", "space_group": "Ibam", "share_of_atoms": 0.286, "formation_energy_eV_per_atom": -0.192, "structure_is_from": "the Materials Project"}, {"formula": "Au3Zn", "space_group": "Cmce", "share_of_atoms": 0.143, "formation_energy_eV_per_atom": -0.149, "structure_is_from": "the Materials Project"}], "energy_above_that_mixture_meV_per_atom": 68}, "structure": {"cell": {"a": 8.222, "b": 3.832, "c": 6.195, "beta": 99.85}, "sites": [["Ni", "4i", 0.1303, 0, 0.4177], ["Au", "4i", 0.2872, 0, 0.8374], ["Zn", "2a", 0, 0, 0], ["Zn", "4i", 0.421, 0, 0.3138]], "relaxed_in": "r²SCAN", "before_relaxation": {"source": "a calculated one from the Alexandria database", "space_group": "C2/m", "cell": {"a": 8.366, "b": 3.896, "c": 6.243, "beta": 99.49}, "sites": [["Ni", "4i", 0.1299, 0, 0.4183], ["Au", "4i", 0.2886, 0, 0.838], ["Zn", "2a", 0, 0, 0], ["Zn", "4i", 0.4195, 0, 0.3137]]}}, "notes_on_the_results": {"notes": ["No lower state came from starting with parallel or opposed spins."]}, "run_times": {"relaxation_and_ground_state": ["The learned potential PET-OMat, first guess at the structure, which DFT may not use (7 atoms): 9 s on 4 vCPUs (AMD EPYC).", "Our DFT code, r²SCAN single point, 7 runs (7 atoms): from 7 s (100 k-points, spin-polarised) to 27 s (360 k-points, spin-polarised, light settings) on 4 vCPUs (AMD EPYC), summing to 1.8 min.", "Our DFT code, r²SCAN single point, 5 runs: from 7 s (7 atoms, 960 k-points) to 15 s (14 atoms, 200 k-points, spin-polarised, light settings) on 16 vCPUs (AMD EPYC), summing to 59 s.", "Our DFT code, r²SCAN relaxation, 2 runs (7 atoms): 10 s (400 k-points, 6 steps) and 17 s (960 k-points, 5 steps) on 16 vCPUs (AMD EPYC).", "Our DFT code, r²SCAN single point with band energies (7 atoms, 480 k-points, bands at 614 k-points): 12 s on 16 vCPUs (AMD EPYC).", "Our DFT code, r²SCAN single point with density of states (7 atoms, 240 k-points, 1,920-point k-mesh for the density of states): 9 s on 16 vCPUs (AMD EPYC).", "Our DFT code, r²SCAN+SOC single point with density of states (7 atoms, 240 k-points, 1,920-point k-mesh for the density of states): 27 s on 16 vCPUs (AMD EPYC).", "Together these used 44 vCPU-minutes."]}}